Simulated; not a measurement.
{"formula": "ScPdSb", "space_group": "F-43m", "property": "Mössbauer parameters", "of": {"nucleus": "121Sb"}, "method": {"name": "r²SCAN", "program": "dft", "known_error": "In our tests its isomer shifts missed 16 measured ones by 0.5 mm/s on average, and its quadrupole couplings missed 83 measured ones of various elements, three of them Sb's, by 10% in the median."}, "notes": ["The parameters are for atoms at rest.", "The isomer shift is against InSb, from the density at the nucleus by a straight line that is fitted to measured shifts. In our tests that line put InSb itself at +0.47 mm/s, and not at zero. How well it ranks similar crystals hasn't been tested.", "The values leave out spin–orbit coupling."], "caution": "The crystal's structure or ground state is in some doubt; see the notes after the results.", "values": {"sites": {"Sb": {"isomer_shift_mm_per_s": 2.05, "quadrupole_coupling_mm_per_s": 0}}}, "structure": {"cell": {"a": 6.342}, "sites": [["Sc", "4a", 0, 0, 0], ["Pd", "4c", 0.25, 0.25, 0.25], ["Sb", "4b", 0.5, 0.5, 0.5]], "relaxed_in": "r²SCAN", "starting_structure": "a calculated one from the Materials Project"}, "ground_state": {"method": "r²SCAN", "program": "dft", "energy_above_hull_meV_per_atom": 0, "magnetic_order": "none"}, "notes_on_the_results": {"notes": ["By Löwdin's projections, Sb's valence shell holds 1.57 s and 3.93 p electrons. These counts move charge from anions to cations, so they compare only between sites with like neighbours, and to about 0.03 electron. In a few test crystals an s electron was worth about −19 mm/s of shift, and a p electron +1.", "The remaining notes are on the crystal's structure and ground state.", "Without spin–orbit coupling, a narrow gap in r²SCAN of a compound of Sb, Te, Hg or Tl can be too wide as well as too narrow."]}, "run_times": {"this_property": ["r²SCAN single point with electric field gradients (3 atoms, 9×9×9 k-mesh): 5 s on 4 vCPUs (Intel Xeon).", "r²SCAN single point (3 atoms, 9×9×9 k-mesh): 5 s on 4 vCPUs (Intel Xeon).", "Together these used 40 vCPU-seconds."]}}